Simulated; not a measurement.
{"step": "HCHO* → HCO* + H*", "covered_by": "(Cp)*, 4 in the cell, or 2.3 a nm²", "abbreviations": {"Cp": "cyclopentadienyl, C5H5"}, "face": "Mo(110)", "about": "Part of a network of reactions for the thermal atomic layer deposition of Mo on itself. The slab was cut from the crystal at rev-vdW-DF2's lattice (a = 3.149 Å), and is 6.7 Å thick, with its lowest 50% of atoms held. In rev-vdW-DF2's tests of this slab with Cl, CO and an adatom, a finer k-mesh than the energies' moved an energy of adsorption by up to 0.03 eV (1.5%), a wider cell (where the site was the same) by 0.02 eV (0.8%), and more held layers by 0.02 eV (0.9%), where the percentages are of those energies' mean size. ", "method": "Plane-wave PAW DFT in our DFT code. rev-vdW-DF2 made the structures and vibrations, from starts that learned potentials proposed, and r²SCAN+rVV10, optB88-vdW and RPBE are single points on those structures. optB88-vdW is close kin to rev-vdW-DF2, so their agreement shows little. RPBE has no dispersion, so it binds large fragments too weakly, to the slab and to each other. A star marks what is adsorbed. Energies are electronic, with no zero-point energy unless they say so. PET-MAD ran with D3 dispersion. The slab is Mo100, with its lowest 50 atoms held, in a cell of 1.75 nm² by 22.5 Å, with a dipole correction. Its k-mesh is 2×2 shifted for structures and 3×3 for energies, which are extrapolated from a Gaussian smearing of 0.2 eV. Each energy had a search for lower electronic states. rev-vdW-DF2's also tested for a magnet, and the other methods have spin only where it found one. In a bond or a structure the slab's atoms are marked (s) and the layer's (l), and z is from the slab's highest atom under the layer alone. Atoms count as bonded within 1.22 times the sum of their covalent radii plus 0.1 Å, and hollows of different stacking aren't told apart. Wavenumbers are with the slab held still, so by the reduced mass the stretch of a bond to one of its atoms is too low, by up to about half where that atom is much the lighter. The layer is held still too, so the stretch of a heavy atom's bond to one of its light atoms can be several times too low. The layer's copies are spectators, and whatever the equation names is added to them. Every structure has that same count, which stay whole on the slab but are arranged anew, and its energy is taken against the layer alone, as its own search arranged it, which needn't be the lowest way. What is added can squeeze the spectators into the rest of a small cell, which can cost more than on a wide face at this coverage. Only a metal atom that is added, bare or in a complex, may bond to spectators, and not if one of its ligands is their like. Any other bond to one counts as another species, and so as another step. Whether such a layer would form, or last at a process's temperature, isn't tested here. Each reactant and product is at its lowest found, in a cell of its own with the whole layer.", "the_layer_alone_in_rev-vdW-DF2": {"copies_by_their_bonds": {"C to 1 Mo; C to 2 Mo (×4)": 4}}, "search": "The learned potential PET-MAD began 18 scans and 40 guesses with the bonds half made, tried tops in 64 further arrangements of the spectators, and refined the lowest. DFT tried 3 of its lowest paths, and a lower one may exist. Moves between sites, of the spectators too, are taken to be faster than the step.", "known_errors": ["Against 15 barriers of small molecules on Ru, Rh, Ir and NiAl, derived from measurements (three are those of functionals that match molecular beams, one of them RPBE), the mean absolute error was 0.41 eV (46% of the mean size) in rev-vdW-DF2, 0.50 (55%) in r²SCAN+rVV10, 0.35 (39%) in optB88-vdW and 0.16 (18%) in RPBE. On average rev-vdW-DF2 put the 7 from the gas 0.56 eV (77%) too low, the 5 splittings on the surface 0.29 eV (31%) too low and the 3 recombinations 0.28 eV (22%) too high. In rev-vdW-DF2, 29 differences between them of over 0.2 eV (0.87 on average) were 58% off, and 86% had the right sign. So rev-vdW-DF2 missed our pass mark (0.2 eV and 25%, with differences under 50% off and 85% right in sign). RPBE met it. Trends between faces are barely tested. No measured case had a halogen, a precursor or a large ligand, or was on Mo or a silicide.", "That check is of clean faces. Among spectators only two values were checked, water's binding among O on Ru and CO's barrier to burning among O on Rh (with 0.44 of a layer, against the measured 0.5), and the mean absolute error was 0.18 eV (20% of the mean size) in rev-vdW-DF2, 0.33 (37%) in r²SCAN+rVV10, 0.18 (21%) in optB88-vdW and 0.27 (30%) in RPBE. These are too few for a pass.", "A lower arrangement may exist. A fragment that is no step's reactant has seldom had such a start.", "Of 161 random states and tops on covered faces, a search twice as long from another seed found one lower by over 0.1 eV for 29 (18%), by 1.12 eV at most, and only a higher one for 25. It found one for 1 of the 2 that had none.", "In 14 random cases with no spin in the narrower cells, VASP's r²SCAN+rVV10 gave the saddles' heights over their two ends within 0.008 eV of this program's on average (1.0% of their mean size), and 0.04 eV at worst."], "outcome": "The top is a saddle that was converged on DFT's forces, with a negative curvature along its mode. DFT relaxations from its two sides gave the structures before and after it. Those could stop at 0.05 eV/Å, so either may be a shelf and no true minimum.", "top_above_the_reactants_eV": {"covered": {"rev-vdW-DF2": 0.35, "r²SCAN+rVV10": 0.42, "optB88-vdW": 0.39, "RPBE": 0.41, "range": "0.07 eV, 18% of their mean size (0.07 eV without RPBE)"}, "clean": {"rev-vdW-DF2": 0.41, "r²SCAN+rVV10": 0.43, "optB88-vdW": 0.43, "RPBE": 0.42}}, "top_above_the_free_molecule_eV": {"covered": {"rev-vdW-DF2": -2.0, "r²SCAN+rVV10": -2.24, "optB88-vdW": -1.93, "RPBE": -0.91, "range": "1.33 eV, 75% of their mean size (0.31 eV without RPBE)", "signs": "agree"}, "clean": {"rev-vdW-DF2": -1.98, "r²SCAN+rVV10": -2.25, "optB88-vdW": -1.9, "RPBE": -1.15}}, "top_above_the_products_eV": {"covered": {"rev-vdW-DF2": 0.74, "r²SCAN+rVV10": 0.91, "optB88-vdW": 0.75, "RPBE": 0.72, "range": "0.19 eV, 24% of their mean size (0.17 eV without RPBE)"}, "clean": {"rev-vdW-DF2": 0.87, "r²SCAN+rVV10": 0.93, "optB88-vdW": 0.88, "RPBE": 0.84}}, "reaction_energy_eV": {"covered": {"rev-vdW-DF2": -0.39, "r²SCAN+rVV10": -0.49, "optB88-vdW": -0.36, "RPBE": -0.31, "range": "0.18 eV, 46% of their mean size (0.13 eV without RPBE)", "signs": "agree"}, "clean": {"rev-vdW-DF2": -0.46, "r²SCAN+rVV10": -0.49, "optB88-vdW": -0.44, "RPBE": -0.42}}, "rise_of_the_top_from_the_clean_face_eV": {"rev-vdW-DF2": -0.02, "r²SCAN+rVV10": 0.0, "optB88-vdW": -0.03, "RPBE": 0.23, "range": "0.26 eV, of values near zero (0.03 eV without RPBE)", "signs": "too near zero to tell"}, "rates": {"about": "By transition-state theory, at kT/h over the highest in free energy of the top and the two sides, with no tunnelling, diffusion or count of equivalent paths. Where two fragments meet, a constant is per site, and is to be multiplied by both coverages. The adsorbate's atoms vibrate harmonically on a rigid slab, with imaginary modes and those under 50 cm⁻¹ raised to that, which understates the entropy of what is loosely bound. They leave out the layer's own vibrations and the entropy of its arrangements.", "°C": [200, 300, 400], "forward": {"rev-vdW-DF2_zero_point_change_to_the_top_eV": -0.13, "rev-vdW-DF2_prefactor_over_the_top_at_300_°C_per_s": "9.7e+12", "log10_rate_constant_per_s": {"rev-vdW-DF2": [10.6, 11.1, 11.4], "r²SCAN+rVV10": [9.9, 10.5, 10.9], "optB88-vdW": [10.2, 10.7, 11.1], "RPBE": [9.9, 10.5, 10.9], "range": [0.7, 0.6, 0.5], "range_without_RPBE": [0.7, 0.6, 0.5]}}, "backward": {"rev-vdW-DF2_zero_point_change_to_the_top_eV": -0.01, "rev-vdW-DF2_prefactor_over_the_top_at_300_°C_per_s": "1.2e+13", "log10_rate_constant_per_s": {"rev-vdW-DF2": [5.3, 6.7, 7.7], "r²SCAN+rVV10": [3.5, 5.2, 6.4], "optB88-vdW": [5.2, 6.6, 7.6], "RPBE": [5.5, 6.9, 7.8], "range": [2.0, 1.7, 1.4], "range_without_RPBE": [1.8, 1.5, 1.3]}}, "from_the_gas": {"about": "Of an ideal gas that is trapped at every collision, and then either leaves or takes this step, on 15 sites a nm². It assumes a free way to where the path begins, which may be a ready hole in the layer, so the real chance may be orders of magnitude lower.", "collisions_per_site_and_s_at_10_Pa": [15000.0, 13000.0, 12000.0], "log10_chance_per_collision_if_the_way_in_is_free": {"rev-vdW-DF2": [0.0, 0.0, 0.0], "r²SCAN+rVV10": [0.0, 0.0, 0.0], "optB88-vdW": [0.0, 0.0, 0.0], "RPBE": [0.0, 0.0, 0.0], "range": [0.0, 0.0, 0.0], "range_without_RPBE": [0.0, 0.0, 0.0]}}}, "in_rev-vdW-DF2": {"apart": {"HCHO*": "C to 3 Mo; H to 1 Mo; O to 2 Mo", "HCO*": "C to 3 Mo; O to 2 Mo", "H*": "H to 3 Mo"}, "along_the_path": {"before": {"eV_against_the_top_on_the_structures_mesh": -0.37, "parting_C1–H2_Å": 1.16, "bonded": "C to 3 Mo; H to 1 Mo; O to 2 Mo"}, "top": {"eV_against_the_top_on_the_structures_mesh": 0.0, "parting_C1–H2_Å": 1.63, "bonded": "C to 3 Mo; H to 1 Mo; O to 2 Mo"}, "after": {"eV_against_the_top_on_the_structures_mesh": -0.69, "parting_C1–H2_Å": 2.63, "bonded": "C to 3 Mo; H to 2 Mo; O to 2 Mo"}}, "at_the_top": {"bonds_to_the_slab_Å": {"C1–Mo(s)": [2.16, 2.34, 2.58], "H2–Mo(s)": [1.8], "O4–Mo(s)": [2.16, 2.2]}, "own_bonds_Å": {"C1–H3": 1.11, "C1–O4": 1.39}, "bader_charge_e": -1.2, "bader_charges_e": {"C1": 0.03, "H2": -0.19, "H3": 0.03, "O4": -1.07}, "work_function_eV": {"the_layer_alone": 3.47, "with_it": 3.58}, "wavenumbers_cm-1": "901i 195 244 308 388 479 625 818 965 1180 1633 2886", "to_the_nearest_spectators_Å": ["H2–H(l) 2.39", "H3–H(l) 2.65", "O4–C(l) 3.00"], "structure_Å": "C1 0.00 0.00 1.51; H2 0.25 1.60 1.63; H3 0.53 -0.37 2.40; O4 -1.38 -0.04 1.68; Mo(s) -1.16 -1.24 -0.10; Mo(s) 1.55 -1.30 -0.09; Mo(s) 0.64 1.30 -0.10; Mo(s) -2.27 1.28 0.17; H(l) 1.85 3.06 2.64; H(l) 0.32 -3.00 2.65; C(l) -3.92 1.53 1.94"}}, "notes": ["Some of the clean face's values are from a cell of another width."], "doubts": ["The barrier to getting through the layer from the gas has no estimate here, and may be what limits this step."], "run_times": ["a search for a fragment's layers with the learned potential PET-MAD (190 atoms): 2,971 s on 16 vCPUs (AMD EPYC).", "anneals by molecular dynamics, and relaxations with a learned potential, and not DFT (140 atoms): 164 s on one shared H100.", "relaxations with a learned potential, and not DFT (140 atoms): 1 s on one shared H100.", "rev-vdW-DF2 relaxation of a slab in our DFT code, 4 runs (140 atoms): 162 to 389 s each on 16 vCPUs (AMD EPYC).", "rev-vdW-DF2 single point on a slab in our DFT code, with a search for lower electronic states, 4 runs (140 to 144 atoms): 57 to 651 s each on 16 vCPUs (AMD EPYC, Intel Xeon).", "a search for a fragment's poses with the learned potential PET-MAD (104 atoms): 108 s on 16 vCPUs (AMD EPYC).", "a search for a step's saddles with the learned potential PET-MAD, 2 runs (104 to 144 atoms): 642 to 2,514 s each on 16 vCPUs (AMD EPYC, Intel Xeon).", "a search for a fragment's poses among spectators with the learned potential PET-MAD (144 atoms): 670 s on 16 vCPUs (Intel Xeon).", "rev-vdW-DF2 search for a saddle and its ends in our DFT code, with the learned potential PET-MAD choosing the steps (144 atoms): 5,059 s on 16 vCPUs (Intel Xeon).", "r²SCAN+rVV10 single point on a slab in our DFT code, with a search for lower electronic states, 2 runs (140 to 144 atoms): 628 to 674 s each on 16 vCPUs (Intel Xeon).", "optB88-vdW single point on a slab in our DFT code, with a search for lower electronic states, 2 runs (140 to 144 atoms): 100 to 139 s each on 16 vCPUs (AMD EPYC).", "RPBE single point on a slab in our DFT code, with a search for lower electronic states, 2 runs (140 to 144 atoms): 93 to 106 s each on 16 vCPUs (AMD EPYC).", "rev-vdW-DF2 force constants of an adsorbate by finite differences in our DFT code (144 atoms): 1,045 s on 16 vCPUs (Intel Xeon)."]}